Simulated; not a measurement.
{"series": "Core levels after a step on α-cristobalite SiO₂(101) with 4.9 single silanols per nm²: first a precursor of Mo binds at O–H and loses NMe₂ as HNMe₂; and in this step the grafted group's NMe₂ gives a hydrogen to the central atom and leaves", "what_changes": "the rest of the precursor", "about": "These values are gathered from the members' own records, and the series may have further members that aren't given here. A pair of members is compared in the methods that have both. The methods disagree on it if two put it in opposite orders, each by more than any stated margin, and it's otherwise too close to tell if one is within that margin. Signs are counted likewise. A percentage is null where the mean size is within the margin. Agreement between methods doesn't show that they're right.", "quantities": [{"quantity": "Mo 3d5/2 binding energy from the clean face's vacuum level, in eV", "methods_and_checks": ["Plane-wave PAW DFT in VASP 6.6.1, as the difference of total energies with and without a core hole, corrected on a surface for the hole's periodic images. Each functional takes the same structure, which r²SCAN+rVV10 in our DFT code relaxed, mostly from a learned potential's proposal. Each element's binding energies are tied to one measured line, so the functionals' agreement on their size shows little, and it's their changes between members that test them. The runs have a frozen core, and on our test molecules r²SCAN's 2p shifts of Al, Si, P and S were on average 6 to 7% larger than all-electron PySCF's, by up to 0.6 eV, and some metals' were off by as large a share or more. A small shift whose initial- and final-state parts nearly cancel can be off by a larger one. A member with unlike atoms of an element gives the sort that its note names. Unless the quantity names an element, that atom can be of another element from one member to the next, as the one that binds comes first. Outside metals each face has its own zero, its vacuum level, so a change of binding energy between faces includes that of their potentials, and spectra wouldn't show it as it stands. Members can differ in their site and coverage, and their own records have the known errors."], "members": [{"member": "Mo(NMe₂)₄", "note": "3d5/2 of Mo in C4H13MoN2, bonded to H and 2 N, and to O of the surface; its own record has a doubt; its sort is unchecked against measurements", "r²SCAN": 234.99, "HSE06": 235.46, "PBEsol": 234.71}, {"member": "Mo(NtBu)₂(NMe₂)₂", "note": "3d5/2 of Mo in C8H19MoN2, bonded to H and 2 N, and to O of the surface; its sort is unchecked against measurements", "r²SCAN": 235.95, "HSE06": 236.46, "PBEsol": 235.59}], "agreement": {"margin": 0.1, "all methods": {"on_each_member's_sign": {"agree": 2, "disagree": 0}, "on_each_pair's_order": {"agree": 1, "disagree": 0}}, "HSE06 against r²SCAN": {"on_each_member's_sign": {"agree": 2, "disagree": 0}, "on_each_pair's_order": {"agree": 1, "disagree": 0}, "mean_difference": 0.49, "mean_absolute_difference_as_percent_of_the_mean_size": 0.2, "mean_absolute_difference_in_changes_between_members_as_percent_of_their_mean_size": 4.2}, "PBEsol against r²SCAN": {"on_each_member's_sign": {"agree": 2, "disagree": 0}, "on_each_pair's_order": {"agree": 1, "disagree": 0}, "mean_difference": -0.32, "mean_absolute_difference_as_percent_of_the_mean_size": 0.1, "mean_absolute_difference_in_changes_between_members_as_percent_of_their_mean_size": 8.3}}}, {"quantity": "N 1s binding energy from the clean face's vacuum level, in eV", "methods_and_checks": ["Plane-wave PAW DFT in VASP 6.6.1, as the difference of total energies with and without a core hole, corrected on a surface for the hole's periodic images. Each functional takes the same structure, which r²SCAN+rVV10 in our DFT code relaxed, mostly from a learned potential's proposal. Each element's binding energies are tied to one measured line, so the functionals' agreement on their size shows little, and it's their changes between members that test them. The runs have a frozen core, and on our test molecules r²SCAN's 2p shifts of Al, Si, P and S were on average 6 to 7% larger than all-electron PySCF's, by up to 0.6 eV, and some metals' were off by as large a share or more. A small shift whose initial- and final-state parts nearly cancel can be off by a larger one. A member with unlike atoms of an element gives the sort that its note names. Unless the quantity names an element, that atom can be of another element from one member to the next, as the one that binds comes first. Outside metals each face has its own zero, its vacuum level, so a change of binding energy between faces includes that of their potentials, and spectra wouldn't show it as it stands. Members can differ in their site and coverage, and their own records have the known errors."], "members": [{"member": "Mo(NMe₂)₄", "note": "1s of N in C4H13MoN2, bonded to 2 C and Mo; the mean of 1 at 404.12 and 1 at 404.54 in r²SCAN; its own record has a doubt; its sort is unchecked against measurements", "r²SCAN": 404.33, "HSE06": 404.34, "PBEsol": 404.54}, {"member": "Mo(NtBu)₂(NMe₂)₂", "note": "1s of N in C8H19MoN2, bonded to C and Mo; its sort is unchecked against measurements", "r²SCAN": 402.92, "HSE06": 403.04, "PBEsol": 403.11}], "agreement": {"margin": 0.1, "all methods": {"on_each_member's_sign": {"agree": 2, "disagree": 0}, "on_each_pair's_order": {"agree": 1, "disagree": 0}}, "HSE06 against r²SCAN": {"on_each_member's_sign": {"agree": 2, "disagree": 0}, "on_each_pair's_order": {"agree": 1, "disagree": 0}, "mean_difference": 0.065, "mean_absolute_difference_as_percent_of_the_mean_size": 0.0, "mean_absolute_difference_in_changes_between_members_as_percent_of_their_mean_size": 7.8}, "PBEsol against r²SCAN": {"on_each_member's_sign": {"agree": 2, "disagree": 0}, "on_each_pair's_order": {"agree": 1, "disagree": 0}, "mean_difference": 0.2, "mean_absolute_difference_as_percent_of_the_mean_size": 0.0, "mean_absolute_difference_in_changes_between_members_as_percent_of_their_mean_size": 1.4}}}, {"quantity": "C 1s binding energy from the clean face's vacuum level, in eV", "methods_and_checks": ["Plane-wave PAW DFT in VASP 6.6.1, as the difference of total energies with and without a core hole, corrected on a surface for the hole's periodic images. Each functional takes the same structure, which r²SCAN+rVV10 in our DFT code relaxed, mostly from a learned potential's proposal. Each element's binding energies are tied to one measured line, so the functionals' agreement on their size shows little, and it's their changes between members that test them. The runs have a frozen core, and on our test molecules r²SCAN's 2p shifts of Al, Si, P and S were on average 6 to 7% larger than all-electron PySCF's, by up to 0.6 eV, and some metals' were off by as large a share or more. A small shift whose initial- and final-state parts nearly cancel can be off by a larger one. A member with unlike atoms of an element gives the sort that its note names. Unless the quantity names an element, that atom can be of another element from one member to the next, as the one that binds comes first. Outside metals each face has its own zero, its vacuum level, so a change of binding energy between faces includes that of their potentials, and spectra wouldn't show it as it stands. Members can differ in their site and coverage, and their own records have the known errors."], "members": [{"member": "Mo(NMe₂)₄", "note": "1s of C in C4H13MoN2, bonded to 3 H and N; the mean of 2 at 290.80 and 2 at 291.53 in r²SCAN; its own record has a doubt; its sort is unchecked against measurements", "r²SCAN": 291.17, "HSE06": 291.19, "PBEsol": 291.14}, {"member": "Mo(NtBu)₂(NMe₂)₂", "note": "1s of C in C8H19MoN2, bonded to N and 3 C; its sort is unchecked against measurements", "r²SCAN": 291.17, "HSE06": 291.27, "PBEsol": 291.26}], "agreement": {"margin": 0.1, "all methods": {"on_each_member's_sign": {"agree": 2, "disagree": 0}, "on_each_pair's_order": {"agree": 0, "disagree": 0, "too_close_to_tell": 1}}, "HSE06 against r²SCAN": {"on_each_member's_sign": {"agree": 2, "disagree": 0}, "on_each_pair's_order": {"agree": 0, "disagree": 0, "too_close_to_tell": 1}, "mean_difference": 0.06, "mean_absolute_difference_as_percent_of_the_mean_size": 0.0, "mean_absolute_difference_in_changes_between_members_as_percent_of_their_mean_size": null}, "PBEsol against r²SCAN": {"on_each_member's_sign": {"agree": 2, "disagree": 0}, "on_each_pair's_order": {"agree": 0, "disagree": 0, "too_close_to_tell": 1}, "mean_difference": 0.03, "mean_absolute_difference_as_percent_of_the_mean_size": 0.0, "mean_absolute_difference_in_changes_between_members_as_percent_of_their_mean_size": null}}}, {"quantity": "shift from the substrate's own line, of a surface atom that the species has changed, in eV", "methods_and_checks": ["Plane-wave PAW DFT in VASP 6.6.1, as the difference of total energies with and without a core hole, corrected on a surface for the hole's periodic images. Each functional takes the same structure, which r²SCAN+rVV10 in our DFT code relaxed, mostly from a learned potential's proposal. Each element's binding energies are tied to one measured line, so the functionals' agreement on their size shows little, and it's their changes between members that test them. The runs have a frozen core, and on our test molecules r²SCAN's 2p shifts of Al, Si, P and S were on average 6 to 7% larger than all-electron PySCF's, by up to 0.6 eV, and some metals' were off by as large a share or more. A small shift whose initial- and final-state parts nearly cancel can be off by a larger one. A member with unlike atoms of an element gives the sort that its note names. Unless the quantity names an element, that atom can be of another element from one member to the next, as the one that binds comes first. Outside metals each face has its own zero, its vacuum level, so a change of binding energy between faces includes that of their potentials, and spectra wouldn't show it as it stands. Members can differ in their site and coverage, and their own records have the known errors."], "members": [{"member": "Mo(NMe₂)₄", "note": "1s of surface O bonded to Si, and to Mo of the species; its own record has a doubt; its sort is unchecked against measurements", "r²SCAN": -1.11, "HSE06": -1.12, "PBEsol": -1.02}, {"member": "Mo(NtBu)₂(NMe₂)₂", "note": "1s of surface O bonded to Si, and to Mo of the species; its sort is unchecked against measurements", "r²SCAN": -1.44, "HSE06": -1.43, "PBEsol": -1.35}], "agreement": {"margin": 0.1, "all methods": {"on_each_member's_sign": {"agree": 2, "disagree": 0}, "on_each_pair's_order": {"agree": 1, "disagree": 0}}, "HSE06 against r²SCAN": {"on_each_member's_sign": {"agree": 2, "disagree": 0}, "on_each_pair's_order": {"agree": 1, "disagree": 0}, "mean_difference": 0.0, "mean_absolute_difference_as_percent_of_the_mean_size": 0.8, "mean_absolute_difference_in_changes_between_members_as_percent_of_their_mean_size": 6.1}, "PBEsol against r²SCAN": {"on_each_member's_sign": {"agree": 2, "disagree": 0}, "on_each_pair's_order": {"agree": 1, "disagree": 0}, "mean_difference": 0.09, "mean_absolute_difference_as_percent_of_the_mean_size": 7.1, "mean_absolute_difference_in_changes_between_members_as_percent_of_their_mean_size": 0.0}}}]}